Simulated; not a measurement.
{"material": "amorphous Ti₀.₈Si₀.₂O₂ on 4H-SiC", "family": "amorphous insulators on GaN and silicon carbide", "design": {"channel": "4H-SiC", "host": "Ti", "guest": "Si", "share": 0.2, "nitrogen": 0}, "what": "one periodic stack of amorphous Ti₀.₈Si₀.₂O₂ and 4H-SiC(0001), with two interfaces", "formula": "Ti28C120H24O82Si127", "method": "Quenched from the melt with the learned potential PET-MAD, and partly relaxed in r²SCAN with the channel's inner planes held. The barriers use this stack's line-up, HSE06 edges for the channel, and dielectric-dependent PBE0 edges for the vibrating glass. The channel is two mirrored halves, whose backs are capped with hydrogen and face each other across a gap.", "check_against_measurements": {"summary": "Barriers for holes were compared with 18 photoemission values from three groups, mostly of simple oxides on GaN. A change of insulator within one group's values was 0.63 eV off, against 1.03 eV for predicting no change, but among the metal oxides alone it was hardly better than predicting no change. Barriers for electrons failed the same check (1.6 eV off, no better than no change), and oxynitrides, the interface's own dipole and the other properties are unchecked.", "properties": {"barrier for holes": {"bar": "missed, with an error in a change of 0.63 eV, where 0.5 was allowed and predicting no change gives 1.03", "least_change_taken_as_resolved": "0.65 eV"}}, "failed": {"barrier for electrons": "an error in a change of 1.63 eV, against a bar of 0.50 and 1.60 for predicting no change"}}, "caveats": ["The hybrid's gaps of these glasses can miss those of real films by about 2 eV either way. Silica's is 9.9 eV against a measured 8.9 (Afanas'ev and Stesmans, 2000), and MgO's barriers on GaN are 2.3 eV for holes and 0.1 for electrons, against a measured 1.2 and 2.8 (Supardan and colleagues, 2019)."], "caution": "Some of these results are doubtful; see the notes after them.", "quench_ps": 13.8, "barriers_ev": {"electrons": 0.337, "holes": 1.781}, "r2scan_gap_at_one_k_point_ev": 1.934, "largest_force_left_ev_angstrom": 0.108, "structure_from_learned_potential": {"lattice_angstrom": [[9.228, 5.328, 0.0], [-9.228, 5.328, 0.0], [0.0, 0.0, 45.698]], "sites_fractional": [["Si", 0.0024, 0.5056, 0.6008], ["Si", 0.1665, 0.8354, 0.5997], ["Si", 0.0036, 0.0053, 0.599], ["Si", 0.169, 0.3352, 0.5992], ["Si", 0.3321, 0.6694, 0.599], ["Si", 0.3323, 0.1692, 0.5999], ["Si", 0.502, 0.5018, 0.5992], ["Si", 0.6651, 0.8345, 0.5992], ["Si", 0.5017, 0.0005, 0.5992], ["Si", 0.6661, 0.3305, 0.6003], ["Si", 0.8366, 0.6731, 0.5992], ["Si", 0.8313, 0.1633, 0.602], ["C", 0.1667, 0.6692, 0.5854], ["C", 0.3342, 0.0025, 0.5867], ["C", 0.1681, 0.1695, 0.5849], ["C", 0.3348, 0.5029, 0.5861], ["C", 0.4991, 0.8336, 0.5851], ["C", 0.5008, 0.3339, 0.5863], ["C", 0.6676, 0.6686, 0.5859], ["C", 0.8343, 0.0008, 0.5864], ["C", 0.6688, 0.1666, 0.5858], ["C", 0.8329, 0.5016, 0.5873], ["C", 0.0028, 0.8381, 0.5852], ["C", 0.9988, 0.3341, 0.5879], ["Si", 0.1665, 0.6671, 0.5445], ["Si", 0.3334, 0.0004, 0.545], ["Si", 0.1668, 0.1669, 0.5442], ["Si", 0.3335, 0.5005, 0.5446], ["Si", 0.4997, 0.8334, 0.5443], ["Si", 0.5001, 0.3331, 0.5448], ["Si", 0.6668, 0.667, 0.5446], ["Si", 0.8334, 0.0004, 0.5449], ["Si", 0.6674, 0.1667, 0.5448], ["Si", 0.8332, 0.5001, 0.5452], ["Si", 0.0006, 0.8343, 0.5444], ["Si", 0.9991, 0.3331, 0.5455], ["C", 0.1667, 0.5, 0.5309], ["C", 0.3333, 0.8333, 0.5309], ["C", 0.1667, 1.0, 0.5309], ["C", 0.3333, 0.3333, 0.5309], ["C", 0.5, 0.6667, 0.5309], ["C", 0.5, 0.1667, 0.5309], ["C", 0.6667, 0.5, 0.5309], ["C", 0.8333, 0.8333, 0.5309], ["C", 0.6667, 1.0, 0.5309], ["C", 0.8333, 0.3333, 0.5309], ["C", 0.0, 0.6667, 0.5309], ["C", 0.0, 0.1667, 0.5309], ["Si", 0.1667, 0.5, 0.4895], ["Si", 0.3333, 0.8333, 0.4895], ["Si", 0.1667, 1.0, 0.4895], ["Si", 0.3333, 0.3333, 0.4895], ["Si", 0.5, 0.6667, 0.4895], ["Si", 0.5, 0.1667, 0.4895], ["Si", 0.6667, 0.5, 0.4895], ["Si", 0.8333, 0.8333, 0.4895], ["Si", 0.6667, 1.0, 0.4895], ["Si", 0.8333, 0.3333, 0.4895], ["Si", 0.0, 0.6667, 0.4895], ["Si", 0.0, 0.1667, 0.4895], ["C", 0.1667, 0.6667, 0.4757], ["C", 0.3333, 0.0, 0.4757], ["C", 0.1667, 0.1667, 0.4757], ["C", 0.3333, 0.5, 0.4757], ["C", 0.5, 0.8333, 0.4757], ["C", 0.5, 0.3333, 0.4757], ["C", 0.6667, 0.6667, 0.4757], ["C", 0.8333, 0.0, 0.4757], ["C", 0.6667, 0.1667, 0.4757], ["C", 0.8333, 0.5, 0.4757], ["C", 0.0, 0.8333, 0.4757], ["C", 0.0, 0.3333, 0.4757], ["Si", 0.1667, 0.6667, 0.4344], ["Si", 0.3333, 0.0, 0.4344], ["Si", 0.1667, 0.1667, 0.4344], ["Si", 0.3333, 0.5, 0.4344], ["Si", 0.5, 0.8333, 0.4344], ["Si", 0.5, 0.3333, 0.4344], ["Si", 0.6667, 0.6667, 0.4344], ["Si", 0.8333, 0.0, 0.4344], ["Si", 0.6667, 0.1667, 0.4344], ["Si", 0.8333, 0.5, 0.4344], ["Si", 0.0, 0.8333, 0.4344], ["Si", 0.0, 0.3333, 0.4344], ["C", 1.0, 0.5, 0.4207], ["C", 0.1667, 0.8333, 0.4207], ["C", 0.0, 0.0, 0.4207], ["C", 0.1667, 0.3333, 0.4207], ["C", 0.3333, 0.6667, 0.4207], ["C", 0.3333, 0.1667, 0.4207], ["C", 0.5, 0.5, 0.4207], ["C", 0.6667, 0.8333, 0.4207], ["C", 0.5, 1.0, 0.4207], ["C", 0.6667, 0.3333, 0.4207], ["C", 0.8333, 0.6667, 0.4207], ["C", 0.8333, 0.1667, 0.4207], ["Si", 1.0, 0.5, 0.3793], ["Si", 0.1667, 0.8333, 0.3793], ["Si", 0.0, 0.0, 0.3793], ["Si", 0.1667, 0.3333, 0.3793], ["Si", 0.3333, 0.6667, 0.3793], ["Si", 0.3333, 0.1667, 0.3793], ["Si", 0.5, 0.5, 0.3793], ["Si", 0.6667, 0.8333, 0.3793], ["Si", 0.5, 1.0, 0.3793], ["Si", 0.6667, 0.3333, 0.3793], ["Si", 0.8333, 0.6667, 0.3793], ["Si", 0.8333, 0.1667, 0.3793], ["C", 0.1667, 0.6667, 0.3655], ["C", 0.3333, 0.0, 0.3655], ["C", 0.1667, 0.1667, 0.3655], ["C", 0.3333, 0.5, 0.3655], ["C", 0.5, 0.8333, 0.3655], ["C", 0.5, 0.3333, 0.3655], ["C", 0.6667, 0.6667, 0.3655], ["C", 0.8333, 0.0, 0.3655], ["C", 0.6667, 0.1667, 0.3655], ["C", 0.8333, 0.5, 0.3655], ["C", 0.0, 0.8333, 0.3655], ["C", 0.0, 0.3333, 0.3655], ["H", 0.1667, 0.6667, 0.3421], ["H", 0.3333, 0.0, 0.3421], ["H", 0.1667, 0.1667, 0.3421], ["H", 0.3333, 0.5, 0.3421], ["H", 0.5, 0.8333, 0.3421], ["H", 0.5, 0.3333, 0.3421], ["H", 0.6667, 0.6667, 0.3421], ["H", 0.8333, 0.0, 0.3421], ["H", 0.6667, 0.1667, 0.3421], ["H", 0.8333, 0.5, 0.3421], ["H", 0.0, 0.8333, 0.3421], ["H", 0.0, 0.3333, 0.3421], ["Si", 0.0056, 0.5055, 0.9986], ["Si", 0.1642, 0.8331, 0.0011], ["Si", 0.0015, 0.9989, 0.0012], ["Si", 0.169, 0.3317, 0.9978], ["Si", 0.326, 0.6676, 0.9991], ["Si", 0.3272, 0.1644, 0.9985], ["Si", 0.4954, 0.5036, 0.9986], ["Si", 0.6659, 0.8346, 0.0071], ["Si", 0.5004, 0.0049, 0.0007], ["Si", 0.6668, 0.3338, 0.0003], ["Si", 0.8357, 0.6672, 0.0004], ["Si", 0.8295, 0.1698, 0.9993], ["C", 0.1658, 0.6692, 0.0152], ["C", 0.3324, 0.0014, 0.0136], ["C", 0.1658, 0.1669, 0.0143], ["C", 0.331, 0.5024, 0.013], ["C", 0.4983, 0.8343, 0.0131], ["C", 0.4972, 0.3353, 0.0118], ["C", 0.6658, 0.6667, 0.0133], ["C", 0.8331, 0.0028, 0.0131], ["C", 0.6661, 0.1683, 0.0153], ["C", 0.8341, 0.5, 0.0134], ["C", 0.9984, 0.8324, 0.0151], ["C", 0.0007, 0.3335, 0.0117], ["Si", 0.166, 0.6665, 0.0554], ["Si", 0.3331, 0.0008, 0.055], ["Si", 0.1672, 0.1672, 0.055], ["Si", 0.3321, 0.4997, 0.0544], ["Si", 0.499, 0.8333, 0.0556], ["Si", 0.4987, 0.3333, 0.0542], ["Si", 0.6662, 0.6658, 0.0557], ["Si", 0.8339, 0.0014, 0.0556], ["Si", 0.6669, 0.1676, 0.0556], ["Si", 0.8342, 0.4999, 0.0547], ["Si", 0.0003, 0.8329, 0.0556], ["Si", 0.0004, 0.3338, 0.054], ["C", 0.1667, 0.5, 0.0688], ["C", 0.3333, 0.8333, 0.0688], ["C", 0.1667, 1.0, 0.0688], ["C", 0.3333, 0.3333, 0.0688], ["C", 0.5, 0.6667, 0.0688], ["C", 0.5, 0.1667, 0.0688], ["C", 0.6667, 0.5, 0.0688], ["C", 0.8333, 0.8333, 0.0688], ["C", 0.6667, 1.0, 0.0688], ["C", 0.8333, 0.3333, 0.0688], ["C", 0.0, 0.6667, 0.0688], ["C", 0.0, 0.1667, 0.0688], ["Si", 0.1667, 0.5, 0.1102], ["Si", 0.3333, 0.8333, 0.1102], ["Si", 0.1667, 1.0, 0.1102], ["Si", 0.3333, 0.3333, 0.1102], ["Si", 0.5, 0.6667, 0.1102], ["Si", 0.5, 0.1667, 0.1102], ["Si", 0.6667, 0.5, 0.1102], ["Si", 0.8333, 0.8333, 0.1102], ["Si", 0.6667, 1.0, 0.1102], ["Si", 0.8333, 0.3333, 0.1102], ["Si", 0.0, 0.6667, 0.1102], ["Si", 0.0, 0.1667, 0.1102], ["C", 0.1667, 0.6667, 0.124], ["C", 0.3333, 0.0, 0.124], ["C", 0.1667, 0.1667, 0.124], ["C", 0.3333, 0.5, 0.124], ["C", 0.5, 0.8333, 0.124], ["C", 0.5, 0.3333, 0.124], ["C", 0.6667, 0.6667, 0.124], ["C", 0.8333, 0.0, 0.124], ["C", 0.6667, 0.1667, 0.124], ["C", 0.8333, 0.5, 0.124], ["C", 0.0, 0.8333, 0.124], ["C", 0.0, 0.3333, 0.124], ["Si", 0.1667, 0.6667, 0.1653], ["Si", 0.3333, 0.0, 0.1653], ["Si", 0.1667, 0.1667, 0.1653], ["Si", 0.3333, 0.5, 0.1653], ["Si", 0.5, 0.8333, 0.1653], ["Si", 0.5, 0.3333, 0.1653], ["Si", 0.6667, 0.6667, 0.1653], ["Si", 0.8333, 0.0, 0.1653], ["Si", 0.6667, 0.1667, 0.1653], ["Si", 0.8333, 0.5, 0.1653], ["Si", 0.0, 0.8333, 0.1653], ["Si", 0.0, 0.3333, 0.1653], ["C", 1.0, 0.5, 0.1789], ["C", 0.1667, 0.8333, 0.1789], ["C", 0.0, 0.0, 0.1789], ["C", 0.1667, 0.3333, 0.1789], ["C", 0.3333, 0.6667, 0.1789], ["C", 0.3333, 0.1667, 0.1789], ["C", 0.5, 0.5, 0.1789], ["C", 0.6667, 0.8333, 0.1789], ["C", 0.5, 1.0, 0.1789], ["C", 0.6667, 0.3333, 0.1789], ["C", 0.8333, 0.6667, 0.1789], ["C", 0.8333, 0.1667, 0.1789], ["Si", 1.0, 0.5, 0.2204], ["Si", 0.1667, 0.8333, 0.2204], ["Si", 0.0, 0.0, 0.2204], ["Si", 0.1667, 0.3333, 0.2204], ["Si", 0.3333, 0.6667, 0.2204], ["Si", 0.3333, 0.1667, 0.2204], ["Si", 0.5, 0.5, 0.2204], ["Si", 0.6667, 0.8333, 0.2204], ["Si", 0.5, 1.0, 0.2204], ["Si", 0.6667, 0.3333, 0.2204], ["Si", 0.8333, 0.6667, 0.2204], ["Si", 0.8333, 0.1667, 0.2204], ["C", 0.1667, 0.6667, 0.2342], ["C", 0.3333, 0.0, 0.2342], ["C", 0.1667, 0.1667, 0.2342], ["C", 0.3333, 0.5, 0.2342], ["C", 0.5, 0.8333, 0.2342], ["C", 0.5, 0.3333, 0.2342], ["C", 0.6667, 0.6667, 0.2342], ["C", 0.8333, 0.0, 0.2342], ["C", 0.6667, 0.1667, 0.2342], ["C", 0.8333, 0.5, 0.2342], ["C", 0.0, 0.8333, 0.2342], ["C", 0.0, 0.3333, 0.2342], ["H", 0.1667, 0.6667, 0.2576], ["H", 0.3333, 0.0, 0.2576], ["H", 0.1667, 0.1667, 0.2576], ["H", 0.3333, 0.5, 0.2576], ["H", 0.5, 0.8333, 0.2576], ["H", 0.5, 0.3333, 0.2576], ["H", 0.6667, 0.6667, 0.2576], ["H", 0.8333, 0.0, 0.2576], ["H", 0.6667, 0.1667, 0.2576], ["H", 0.8333, 0.5, 0.2576], ["H", 0.0, 0.8333, 0.2576], ["H", 0.0, 0.3333, 0.2576], ["O", 0.1823, 0.3287, 0.6346], ["O", 0.772, 0.5033, 0.7744], ["O", 0.0707, 0.6897, 0.8521], ["Ti", 0.4981, 0.6843, 0.8155], ["O", 0.1359, 0.1295, 0.9165], ["Ti", 0.6363, 0.0701, 0.7744], ["O", 0.8298, 0.6632, 0.9655], ["O", 0.9934, 0.622, 0.9164], ["Si", 0.5206, 0.5653, 0.9282], ["O", 0.7926, 0.5341, 0.8329], ["O", 0.3068, 0.1516, 0.9628], ["O", 0.83, 0.656, 0.881], ["Ti", 0.9257, 0.4653, 0.762], ["O", 0.8006, 0.1606, 0.9638], ["Ti", 0.1993, 0.2073, 0.6603], ["O", 0.8686, 0.5156, 0.7256], ["Si", 0.4293, 0.1076, 0.8188], ["O", 0.0127, 0.0592, 0.8161], ["Ti", 0.1118, 0.9679, 0.9369], ["O", 0.2799, 0.481, 0.7356], ["Ti", 0.5347, 0.5224, 0.6735], ["O", 0.0001, 0.7724, 0.8043], ["O", 0.9624, 0.4915, 0.8071], ["O", 0.854, 0.7033, 0.6344], ["O", 0.943, 0.8408, 0.9182], ["O", 0.3157, 0.6884, 0.9647], ["O", 0.6398, 0.9836, 0.6803], ["Ti", 0.5006, 0.813, 0.6606], ["O", 0.0243, 0.9723, 0.7559], ["O", 0.5174, 0.023, 0.9654], ["O", 0.0686, 0.947, 0.8639], ["O", 0.3389, 0.8147, 0.6802], ["O", 0.9639, 0.3363, 0.7403], ["Ti", 0.3608, 0.4525, 0.8586], ["Ti", 0.6349, 0.159, 0.6613], ["Ti", 0.8305, 0.9348, 0.7442], ["O", 0.5709, 0.9574, 0.877], ["O", 0.5171, 0.6766, 0.6822], ["O", 0.4931, 0.5195, 0.9632], ["Si", 0.7065, 0.5129, 0.8646], ["O", 0.852, 0.867, 0.6787], ["Ti", 0.1624, 0.6743, 0.6624], ["O", 0.278, 0.9621, 0.7314], ["O", 0.1115, 0.6152, 0.7587], ["O", 0.0284, 0.204, 0.6797], ["Ti", 0.9825, 0.327, 0.702], ["Ti", 0.0505, 0.7913, 0.8831], ["O", 0.1543, 0.8301, 0.6357], ["Ti", 0.0359, 0.096, 0.8562], ["O", 0.8523, 0.0516, 0.8654], ["Ti", 0.0818, 0.9651, 0.7963], ["O", 0.5173, 0.4606, 0.735], ["O", 0.4114, 0.7991, 0.7328], ["Ti", 0.8386, 0.0266, 0.6727], ["Si", 0.3511, 0.387, 0.7254], ["O", 0.7263, 0.1677, 0.8369], ["O", 0.5786, 0.0839, 0.7389], ["Ti", 0.8383, 0.6444, 0.9256], ["O", 0.3684, 0.4546, 0.9117], ["O", 0.0884, 0.5165, 0.6894], ["Ti", 0.987, 0.8421, 0.6591], ["Ti", 0.5249, 0.1846, 0.8882], ["O", 0.5519, 0.4995, 0.8611], ["Ti", 0.7457, 0.3288, 0.8178], ["O", 0.4165, 0.6556, 0.8609], ["Ti", 0.2935, 0.645, 0.7538], ["O", 0.3279, 0.6803, 0.6352], ["O", 0.3494, 0.364, 0.6883], ["O", 0.6121, 0.6402, 0.7926], ["O", 0.2718, 0.0634, 0.8042], ["O", 0.6683, 0.3131, 0.9648], ["O", 0.5077, 0.5022, 0.6349], ["O", 0.6798, 0.3536, 0.873], ["O", 0.4961, 0.1227, 0.6861], ["O", 0.7735, 0.2616, 0.7821], ["Si", 0.9686, 0.6314, 0.8235], ["O", 0.1923, 0.3259, 0.963], ["O", 0.2918, 0.7114, 0.9091], ["O", 0.4181, 0.0898, 0.8539], ["O", 0.1412, 0.0286, 0.6854], ["O", 0.0182, 0.7108, 0.6814], ["O", 0.7314, 0.9673, 0.7714], ["O", 0.6367, 0.1571, 0.9166], ["O", 0.8473, 0.052, 0.7144], ["O", 0.2571, 0.2218, 0.7364], ["O", 0.0174, 0.0178, 0.6355], ["O", 0.1865, 0.2776, 0.862], ["O", 0.1587, 0.8363, 0.9652], ["O", 0.6972, 0.5188, 0.682], ["Ti", 0.8607, 0.5103, 0.6885], ["Ti", 0.287, 0.2752, 0.9328], ["O", 0.4203, 0.2325, 0.9091], ["O", 0.196, 0.8866, 0.9113], ["O", 0.6336, 0.8746, 0.8288], ["O", 0.3629, 0.48, 0.8213], ["O", 0.8125, 0.3048, 0.6854], ["Ti", 0.4333, 0.9644, 0.7139], ["Si", 0.6958, 0.0112, 0.8511], ["Si", 0.6579, 0.1656, 0.9506], ["O", 0.5649, 0.7297, 0.92], ["O", 0.5097, 0.9968, 0.6348], ["O", 0.8158, 0.1423, 0.6379], ["O", 0.6577, 0.3063, 0.6357], ["O", 0.002, 0.9871, 0.9666], ["O", 0.7556, 0.7449, 0.739], ["Ti", 0.1673, 0.0377, 0.7249], ["O", 0.3171, 0.1753, 0.6358], ["O", 0.4855, 0.0145, 0.7999], ["O", 0.6507, 0.8343, 0.6347], ["O", 0.3832, 0.6993, 0.7892], ["Ti", 0.6662, 0.5786, 0.761], ["Ti", 0.4629, 0.773, 0.8925], ["Ti", 0.1696, 0.6924, 0.9394], ["O", 0.032, 0.5309, 0.964], ["O", 0.0204, 0.5313, 0.6361], ["O", 0.5564, 0.2774, 0.813], ["O", 0.6431, 0.5257, 0.9199]]}, "structure_after_r2scan": {"lattice_angstrom": [[9.228, 5.328, 0.0], [-9.228, 5.328, 0.0], [0.0, 0.0, 45.698]], "sites_fractional": [["Si", 0.0023, 0.504, 0.6009], ["Si", 0.1664, 0.834, 0.5995], ["Si", 0.0036, 0.0036, 0.5988], ["Si", 0.1683, 0.3333, 0.5993], ["Si", 0.3321, 0.6682, 0.5987], ["Si", 0.3325, 0.1679, 0.5996], ["Si", 0.5019, 0.5002, 0.599], ["Si", 0.6643, 0.8323, 0.5989], ["Si", 0.5018, 0.9994, 0.5991], ["Si", 0.6661, 0.3292, 0.6001], ["Si", 0.836, 0.6706, 0.5989], ["Si", 0.8309, 0.1614, 0.602], ["C", 0.1666, 0.6679, 0.5854], ["C", 0.3343, 0.0012, 0.5867], ["C", 0.1679, 0.1682, 0.5849], ["C", 0.3344, 0.5014, 0.5863], ["C", 0.4989, 0.8327, 0.585], ["C", 0.5008, 0.3328, 0.5863], ["C", 0.6674, 0.6669, 0.5858], ["C", 0.8341, 0.9991, 0.5865], ["C", 0.6686, 0.1656, 0.5858], ["C", 0.8329, 0.4999, 0.5872], ["C", 0.0023, 0.8364, 0.5852], ["C", 0.9987, 0.3328, 0.588], ["Si", 0.1665, 0.6669, 0.5445], ["Si", 0.3334, 0.0002, 0.5449], ["Si", 0.1668, 0.1667, 0.5442], ["Si", 0.3334, 0.5002, 0.5447], ["Si", 0.4996, 0.8332, 0.5442], ["Si", 0.5001, 0.3329, 0.5448], ["Si", 0.6668, 0.6667, 0.5445], ["Si", 0.8334, 0.0001, 0.5449], ["Si", 0.6674, 0.1664, 0.5448], ["Si", 0.8332, 0.4996, 0.5452], ["Si", 0.0006, 0.8341, 0.5443], ["Si", 0.9991, 0.3329, 0.5456], ["C", 0.1667, 0.5, 0.5309], ["C", 0.3333, 0.8333, 0.5309], ["C", 0.1667, 1.0, 0.5309], ["C", 0.3333, 0.3333, 0.5309], ["C", 0.5, 0.6667, 0.5309], ["C", 0.5, 0.1667, 0.5309], ["C", 0.6667, 0.5, 0.5309], ["C", 0.8333, 0.8333, 0.5309], ["C", 0.6667, 1.0, 0.5309], ["C", 0.8333, 0.3333, 0.5309], ["C", 0.0, 0.6667, 0.5309], ["C", 0.0, 0.1667, 0.5309], ["Si", 0.1667, 0.5, 0.4895], ["Si", 0.3333, 0.8333, 0.4895], ["Si", 0.1667, 1.0, 0.4895], ["Si", 0.3333, 0.3333, 0.4895], ["Si", 0.5, 0.6667, 0.4895], ["Si", 0.5, 0.1667, 0.4895], ["Si", 0.6667, 0.5, 0.4895], ["Si", 0.8333, 0.8333, 0.4895], ["Si", 0.6667, 1.0, 0.4895], ["Si", 0.8333, 0.3333, 0.4895], ["Si", 0.0, 0.6667, 0.4895], ["Si", 0.0, 0.1667, 0.4895], ["C", 0.1667, 0.6667, 0.4757], ["C", 0.3333, 0.0, 0.4757], ["C", 0.1667, 0.1667, 0.4757], ["C", 0.3333, 0.5, 0.4757], ["C", 0.5, 0.8333, 0.4757], ["C", 0.5, 0.3333, 0.4757], ["C", 0.6667, 0.6667, 0.4757], ["C", 0.8333, 0.0, 0.4757], ["C", 0.6667, 0.1667, 0.4757], ["C", 0.8333, 0.5, 0.4757], ["C", 0.0, 0.8333, 0.4757], ["C", 0.0, 0.3333, 0.4757], ["Si", 0.1667, 0.6667, 0.4344], ["Si", 0.3333, 0.0, 0.4344], ["Si", 0.1667, 0.1667, 0.4344], ["Si", 0.3333, 0.5, 0.4344], ["Si", 0.5, 0.8333, 0.4344], ["Si", 0.5, 0.3333, 0.4344], ["Si", 0.6667, 0.6667, 0.4344], ["Si", 0.8333, 0.0, 0.4344], ["Si", 0.6667, 0.1667, 0.4344], ["Si", 0.8333, 0.5, 0.4344], ["Si", 0.0, 0.8333, 0.4344], ["Si", 0.0, 0.3333, 0.4344], ["C", 1.0, 0.5, 0.4207], ["C", 0.1667, 0.8333, 0.4207], ["C", 0.0, 0.0, 0.4207], ["C", 0.1667, 0.3333, 0.4207], ["C", 0.3333, 0.6667, 0.4207], ["C", 0.3333, 0.1667, 0.4207], ["C", 0.5, 0.5, 0.4207], ["C", 0.6667, 0.8333, 0.4207], ["C", 0.5, 1.0, 0.4207], ["C", 0.6667, 0.3333, 0.4207], ["C", 0.8333, 0.6667, 0.4207], ["C", 0.8333, 0.1667, 0.4207], ["Si", 1.0, 0.5, 0.3793], ["Si", 0.1667, 0.8333, 0.3793], ["Si", 0.0, 0.0, 0.3793], ["Si", 0.1667, 0.3333, 0.3793], ["Si", 0.3333, 0.6667, 0.3793], ["Si", 0.3333, 0.1667, 0.3793], ["Si", 0.5, 0.5, 0.3793], ["Si", 0.6667, 0.8333, 0.3793], ["Si", 0.5, 1.0, 0.3793], ["Si", 0.6667, 0.3333, 0.3793], ["Si", 0.8333, 0.6667, 0.3793], ["Si", 0.8333, 0.1667, 0.3793], ["C", 0.1667, 0.6667, 0.3655], ["C", 0.3333, 0.0, 0.3655], ["C", 0.1667, 0.1667, 0.3655], ["C", 0.3333, 0.5, 0.3655], ["C", 0.5, 0.8333, 0.3655], ["C", 0.5, 0.3333, 0.3655], ["C", 0.6667, 0.6667, 0.3655], ["C", 0.8333, 0.0, 0.3655], ["C", 0.6667, 0.1667, 0.3655], ["C", 0.8333, 0.5, 0.3655], ["C", 0.0, 0.8333, 0.3655], ["C", 0.0, 0.3333, 0.3655], ["H", 0.1667, 0.6667, 0.3421], ["H", 0.3333, 0.0, 0.3421], ["H", 0.1667, 0.1667, 0.3421], ["H", 0.3333, 0.5, 0.3421], ["H", 0.5, 0.8333, 0.3421], ["H", 0.5, 0.3333, 0.3421], ["H", 0.6667, 0.6667, 0.3421], ["H", 0.8333, 0.0, 0.3421], ["H", 0.6667, 0.1667, 0.3421], ["H", 0.8333, 0.5, 0.3421], ["H", 0.0, 0.8333, 0.3421], ["H", 0.0, 0.3333, 0.3421], ["Si", 0.0055, 0.5031, 0.9987], ["Si", 0.1637, 0.831, 0.0014], ["Si", 0.0007, 0.9961, 0.001], ["Si", 0.1683, 0.3288, 0.9975], ["Si", 0.327, 0.6669, 0.9992], ["Si", 0.3285, 0.1627, 0.9988], ["Si", 0.4956, 0.5012, 0.9986], ["Si", 0.6662, 0.8333, 0.007], ["Si", 0.5006, 0.0029, 0.0006], ["Si", 0.6671, 0.3316, 0.9999], ["Si", 0.8347, 0.6646, 0.0004], ["Si", 0.8298, 0.1677, 0.9994], ["C", 0.1659, 0.6674, 0.0151], ["C", 0.3325, 0.9992, 0.0135], ["C", 0.1656, 0.1646, 0.0141], ["C", 0.3308, 0.5005, 0.0126], ["C", 0.4985, 0.833, 0.0132], ["C", 0.4983, 0.334, 0.0118], ["C", 0.6654, 0.6651, 0.0133], ["C", 0.8336, 0.0013, 0.0132], ["C", 0.666, 0.1666, 0.0152], ["C", 0.834, 0.4979, 0.0132], ["C", 0.9977, 0.8302, 0.015], ["C", 0.001, 0.3317, 0.0117], ["Si", 0.166, 0.6661, 0.0553], ["Si", 0.3332, 0.0004, 0.0549], ["Si", 0.167, 0.1666, 0.0548], ["Si", 0.3318, 0.4993, 0.0542], ["Si", 0.499, 0.833, 0.0556], ["Si", 0.499, 0.333, 0.0541], ["Si", 0.6662, 0.6657, 0.0556], ["Si", 0.8339, 0.001, 0.0556], ["Si", 0.6668, 0.1673, 0.0555], ["Si", 0.8342, 0.4994, 0.0546], ["Si", 0.0001, 0.8324, 0.0555], ["Si", 0.0004, 0.3333, 0.0539], ["C", 0.1667, 0.5, 0.0688], ["C", 0.3333, 0.8333, 0.0688], ["C", 0.1667, 1.0, 0.0688], ["C", 0.3333, 0.3333, 0.0688], ["C", 0.5, 0.6667, 0.0688], ["C", 0.5, 0.1667, 0.0688], ["C", 0.6667, 0.5, 0.0688], ["C", 0.8333, 0.8333, 0.0688], ["C", 0.6667, 1.0, 0.0688], ["C", 0.8333, 0.3333, 0.0688], ["C", 0.0, 0.6667, 0.0688], ["C", 0.0, 0.1667, 0.0688], ["Si", 0.1667, 0.5, 0.1102], ["Si", 0.3333, 0.8333, 0.1102], ["Si", 0.1667, 1.0, 0.1102], ["Si", 0.3333, 0.3333, 0.1102], ["Si", 0.5, 0.6667, 0.1102], ["Si", 0.5, 0.1667, 0.1102], ["Si", 0.6667, 0.5, 0.1102], ["Si", 0.8333, 0.8333, 0.1102], ["Si", 0.6667, 1.0, 0.1102], ["Si", 0.8333, 0.3333, 0.1102], ["Si", 0.0, 0.6667, 0.1102], ["Si", 0.0, 0.1667, 0.1102], ["C", 0.1667, 0.6667, 0.124], ["C", 0.3333, 0.0, 0.124], ["C", 0.1667, 0.1667, 0.124], ["C", 0.3333, 0.5, 0.124], ["C", 0.5, 0.8333, 0.124], ["C", 0.5, 0.3333, 0.124], ["C", 0.6667, 0.6667, 0.124], ["C", 0.8333, 0.0, 0.124], ["C", 0.6667, 0.1667, 0.124], ["C", 0.8333, 0.5, 0.124], ["C", 0.0, 0.8333, 0.124], ["C", 0.0, 0.3333, 0.124], ["Si", 0.1667, 0.6667, 0.1653], ["Si", 0.3333, 0.0, 0.1653], ["Si", 0.1667, 0.1667, 0.1653], ["Si", 0.3333, 0.5, 0.1653], ["Si", 0.5, 0.8333, 0.1653], ["Si", 0.5, 0.3333, 0.1653], ["Si", 0.6667, 0.6667, 0.1653], ["Si", 0.8333, 0.0, 0.1653], ["Si", 0.6667, 0.1667, 0.1653], ["Si", 0.8333, 0.5, 0.1653], ["Si", 0.0, 0.8333, 0.1653], ["Si", 0.0, 0.3333, 0.1653], ["C", 1.0, 0.5, 0.1789], ["C", 0.1667, 0.8333, 0.1789], ["C", 0.0, 0.0, 0.1789], ["C", 0.1667, 0.3333, 0.1789], ["C", 0.3333, 0.6667, 0.1789], ["C", 0.3333, 0.1667, 0.1789], ["C", 0.5, 0.5, 0.1789], ["C", 0.6667, 0.8333, 0.1789], ["C", 0.5, 1.0, 0.1789], ["C", 0.6667, 0.3333, 0.1789], ["C", 0.8333, 0.6667, 0.1789], ["C", 0.8333, 0.1667, 0.1789], ["Si", 1.0, 0.5, 0.2204], ["Si", 0.1667, 0.8333, 0.2204], ["Si", 0.0, 0.0, 0.2204], ["Si", 0.1667, 0.3333, 0.2204], ["Si", 0.3333, 0.6667, 0.2204], ["Si", 0.3333, 0.1667, 0.2204], ["Si", 0.5, 0.5, 0.2204], ["Si", 0.6667, 0.8333, 0.2204], ["Si", 0.5, 1.0, 0.2204], ["Si", 0.6667, 0.3333, 0.2204], ["Si", 0.8333, 0.6667, 0.2204], ["Si", 0.8333, 0.1667, 0.2204], ["C", 0.1667, 0.6667, 0.2342], ["C", 0.3333, 0.0, 0.2342], ["C", 0.1667, 0.1667, 0.2342], ["C", 0.3333, 0.5, 0.2342], ["C", 0.5, 0.8333, 0.2342], ["C", 0.5, 0.3333, 0.2342], ["C", 0.6667, 0.6667, 0.2342], ["C", 0.8333, 0.0, 0.2342], ["C", 0.6667, 0.1667, 0.2342], ["C", 0.8333, 0.5, 0.2342], ["C", 0.0, 0.8333, 0.2342], ["C", 0.0, 0.3333, 0.2342], ["H", 0.1667, 0.6667, 0.2576], ["H", 0.3333, 0.0, 0.2576], ["H", 0.1667, 0.1667, 0.2576], ["H", 0.3333, 0.5, 0.2576], ["H", 0.5, 0.8333, 0.2576], ["H", 0.5, 0.3333, 0.2576], ["H", 0.6667, 0.6667, 0.2576], ["H", 0.8333, 0.0, 0.2576], ["H", 0.6667, 0.1667, 0.2576], ["H", 0.8333, 0.5, 0.2576], ["H", 0.0, 0.8333, 0.2576], ["H", 0.0, 0.3333, 0.2576], ["O", 0.1784, 0.3227, 0.6349], ["O", 0.773, 0.49, 0.772], ["O", 0.0651, 0.6653, 0.8524], ["Ti", 0.4932, 0.6612, 0.8155], ["O", 0.1335, 0.1107, 0.9162], ["Ti", 0.639, 0.0555, 0.7748], ["O", 0.8265, 0.6557, 0.9653], ["O", 0.9884, 0.605, 0.9162], ["Si", 0.5172, 0.5471, 0.9279], ["O", 0.7891, 0.5187, 0.8317], ["O", 0.3119, 0.1493, 0.963], ["O", 0.826, 0.6357, 0.8807], ["Ti", 0.9224, 0.4475, 0.7616], ["O", 0.8019, 0.1576, 0.9639], ["Ti", 0.194, 0.1964, 0.6594], ["O", 0.8769, 0.5031, 0.7236], ["Si", 0.4306, 0.0876, 0.8185], ["O", 0.0097, 0.0362, 0.8165], ["Ti", 0.1006, 0.9475, 0.937], ["O", 0.2738, 0.4698, 0.7341], ["Ti", 0.5284, 0.5146, 0.6733], ["O", 0.0031, 0.7537, 0.8039], ["O", 0.9589, 0.4714, 0.8072], ["O", 0.8533, 0.6957, 0.6343], ["O", 0.9368, 0.822, 0.9175], ["O", 0.3188, 0.6902, 0.9645], ["O", 0.6413, 0.9786, 0.6809], ["Ti", 0.5012, 0.8087, 0.6605], ["O", 0.025, 0.9533, 0.7566], ["O", 0.5181, 0.0201, 0.9651], ["O", 0.0684, 0.9249, 0.8643], ["O", 0.3424, 0.816, 0.6799], ["O", 0.9585, 0.3201, 0.7391], ["Ti", 0.3547, 0.428, 0.8577], ["Ti", 0.6396, 0.1576, 0.6604], ["Ti", 0.83, 0.9151, 0.7462], ["O", 0.5659, 0.9343, 0.8776], ["O", 0.5121, 0.6691, 0.6824], ["O", 0.4933, 0.515, 0.9631], ["Si", 0.7035, 0.4952, 0.8635], ["O", 0.8469, 0.8573, 0.6769], ["Ti", 0.1666, 0.6734, 0.6618], ["O", 0.286, 0.9629, 0.7309], ["O", 0.1084, 0.5996, 0.7592], ["O", 0.0234, 0.1981, 0.6809], ["Ti", 0.9918, 0.3347, 0.7008], ["Ti", 0.0454, 0.7656, 0.8836], ["O", 0.1542, 0.8287, 0.6355], ["Ti", 0.0323, 0.0705, 0.8566], ["O", 0.8483, 0.0243, 0.8662], ["Ti", 0.0842, 0.9473, 0.7967], ["O", 0.5094, 0.4451, 0.7353], ["O", 0.4061, 0.7896, 0.733], ["Ti", 0.837, 0.0191, 0.6741], ["Si", 0.3443, 0.3734, 0.725], ["O", 0.7239, 0.1401, 0.837], ["O", 0.5879, 0.0725, 0.7389], ["Ti", 0.8328, 0.6248, 0.926], ["O", 0.3651, 0.4346, 0.9116], ["O", 0.1071, 0.5214, 0.6886], ["Ti", 0.9873, 0.8354, 0.6586], ["Ti", 0.5235, 0.1674, 0.8878], ["O", 0.5494, 0.4832, 0.8606], ["Ti", 0.7468, 0.307, 0.8198], ["O", 0.404, 0.6289, 0.8598], ["Ti", 0.2909, 0.6333, 0.7534], ["O", 0.328, 0.6793, 0.6349], ["O", 0.3452, 0.3535, 0.6881], ["O", 0.6118, 0.6223, 0.793], ["O", 0.2747, 0.05, 0.8038], ["O", 0.6693, 0.3092, 0.9644], ["O", 0.506, 0.4988, 0.6348], ["O", 0.6787, 0.3346, 0.8703], ["O", 0.5045, 0.1213, 0.6865], ["O", 0.7751, 0.2465, 0.7829], ["Si", 0.9661, 0.6119, 0.8233], ["O", 0.1883, 0.3169, 0.9625], ["O", 0.281, 0.6846, 0.9083], ["O", 0.4177, 0.0687, 0.8535], ["O", 0.1376, 0.0204, 0.6855], ["O", 0.0173, 0.7051, 0.6812], ["O", 0.7293, 0.9483, 0.7731], ["O", 0.6427, 0.1516, 0.9161], ["O", 0.8469, 0.0247, 0.7158], ["O", 0.2473, 0.2095, 0.7365], ["O", 0.021, 0.0161, 0.6354], ["O", 0.1825, 0.2532, 0.8618], ["O", 0.1546, 0.8292, 0.9654], ["O", 0.6911, 0.5129, 0.683], ["Ti", 0.8566, 0.5061, 0.687], ["Ti", 0.2796, 0.2586, 0.9335], ["O", 0.4172, 0.2145, 0.9076], ["O", 0.191, 0.8636, 0.9125], ["O", 0.6292, 0.8479, 0.8299], ["O", 0.3596, 0.4534, 0.8203], ["O", 0.8207, 0.3063, 0.6832], ["Ti", 0.4403, 0.9609, 0.7136], ["Si", 0.6921, 0.9851, 0.8521], ["Si", 0.6598, 0.1614, 0.9504], ["O", 0.5607, 0.7092, 0.918], ["O", 0.5112, 0.9952, 0.6348], ["O", 0.8128, 0.1375, 0.6378], ["O", 0.6581, 0.3055, 0.6357], ["O", 0.9985, 0.9802, 0.9662], ["O", 0.7533, 0.7263, 0.7387], ["Ti", 0.1643, 0.0255, 0.7249], ["O", 0.3173, 0.1721, 0.6357], ["O", 0.4828, 0.9921, 0.7994], ["O", 0.6461, 0.8276, 0.6343], ["O", 0.381, 0.6789, 0.789], ["Ti", 0.6613, 0.5613, 0.7608], ["Ti", 0.4525, 0.7473, 0.8916], ["Ti", 0.1706, 0.6853, 0.9395], ["O", 0.0331, 0.526, 0.964], ["O", 0.0199, 0.5293, 0.6362], ["O", 0.5599, 0.2566, 0.8125], ["O", 0.6381, 0.5043, 0.9199]]}, "definitions": "The barrier for holes is the channel's valence edge less the insulator's, and that for electrons is the insulator's conduction edge less the channel's. By our own rule, the glass's valence edge passes over one filled level for every 20 anions, which in oxides usually puts it 0.2 to 0.7 eV under the highest, and with nitrogen can put it further. Its conduction edge passes over up to as many empty levels that are spread over fewer than ten atoms.", "notes_on_the_results": {"known_limit": "Against 12 measured cases on GaN and SiC, ten of this method's conduction edges were within about 0.8 eV, as often high as low. MgO's was about 3 eV too low, and that of an oxide of Al and Ti 1.5 eV too high. So a change in the barrier for electrons between insulators was no better than predicting none. "}, "run_times": ["r²SCAN and HSE06 on the channel's crystal (8 atoms): 8 s on 16 vCPUs (Intel Xeon).", "melt, quench and vibrations of the glass with PET-MAD, 6 runs (105 atoms): 2,420 to 3,205 s each on 4 vCPUs (AMD EPYC).", "r²SCAN relaxation of the glass in the DFT code, 6 runs (105 atoms): 201 to 1,240 s each on 16 vCPUs (AMD EPYC, Intel Xeon).", "levels of the glass in the DFT code, once with HSE06 and twice with dielectric-dependent PBE0, 6 runs (105 atoms): 332 to 901 s each on 16 vCPUs (AMD EPYC, Intel Xeon).", "melt and quench of the insulator on the channel with PET-MAD, 10 runs (285 atoms): 580 to 1,775 s each on 16 vCPUs (AMD EPYC, Intel Xeon).", "r²SCAN relaxation of the stack in the DFT code, 10 runs (381 atoms): 153 to 373 s each on 16 vCPUs (AMD EPYC, Intel Xeon)."]}